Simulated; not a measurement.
{"film": "amorphous In–Ga oxide (In:Ga = 1:5)", "defect": "an oxygen vacancy", "method": "Plane-wave PAW DFT in VASP 6.6.1, with the potentials In_d, Ga_d_GW, Zn, O and H, at 450 eV, in a periodic amorphous cell of about 72 metal atoms, made self-consistent at the one k-point (¼, ¼, ¼). Each run begins with a rough one in PBEsol, which in a charged cell gives a BRMIX warning, as it starts from neutral atoms. Every run is a single point at a structure that r²SCAN relaxed in our DFT code, in a cell that a learned potential had quenched. A defect's structure is a minimum from a search about one site. It needn't be the lowest there, nor its charge the stable one. The cell has one defect for about 100 O, and a uniform background cancels any charge. Its O are matched to the perfect film's by the least movement, which also names any vacant site, and a distance from the defect is from the nearest of that site and its H. r²SCAN and LAK are meta-GGAs, and HSE06 is a screened hybrid. A shift is a core electron's binding energy, as XPS sees it, less its element's mean in the perfect cell. An initial-state shift has no hole, and is that of the depth of r²SCAN's 1s level, for the metals too. A shift with the hole comes from the cost in total energy of taking an electron from one atom's O 1s, In 3d, Ga 2p or Zn 2p shell and out of the cell, while the valence electrons relax, without spin, and the atoms and the other core electrons are held. That cost less the 1s level's depth is set against its mean over eight O, or two atoms of that metal, drawn at random from the perfect cell, and the difference is added to the initial-state shift. A defect's cell is aligned with the perfect one on the levels of the half of the atoms that lie furthest from the defect. The atoms described are any hydroxyl's O, the nearest metal to any H on metal and, where electrons are trapped, the nearby metal or pair of metals whose spheres gain most s electrons in r²SCAN. Beside an H, those must also match the metals that hold the electrons in our DFT code. If that leaves no O or no metal, the most changed one is added, which is that within 4 Å whose 1s level the defect moves most, up or down. In, Ga and Zn count as bonded to O within 2.65, 2.35 and 2.5 Å, and to H within 2.45, 2.2 and 2.25, and H to O within 1.3.", "film's_making": "The film is modelled by 8 cubic, periodic and stoichiometric cells of 180 atoms, with no surface and no hydrogen of their own. A learned potential cooled each from a melt, at 10 K/ps from 1,900 to 700 K, at no pressure. r²SCAN relaxed the cells to zero pressure, though a cube keeps a shear stress of about 1 GPa, and aged them: it put a vacancy (neutral, and +2) or a proton at each O, or a hydride beside each metal atom, relaxed, undid that and relaxed again, and kept any form that was over 0.04 eV lower with no O–O or metal–metal bond. A wider search can still find lower ones. A sputtered or ALD film isn't made so, and its structure may differ.", "known_errors": "An initial-state shift can have the wrong sign beside a defect: in our first 450 or so defects, r²SCAN's hole added 0.4 to 1.0 eV at a hydroxyl, and took 0.3 to 1.0 eV from a metal with trapped electrons, 0.2 ± 0.1 from a hydride's metal and 0.1 ± 0.2 from an O beside a vacancy. Beside a charged defect that was alone, with no free carriers, the shifts would be roughly 0.2 eV higher for each positive charge and lower for each negative one, which can be 100% of them, and that isn't added. The few drawn atoms leave the zero of the shifts with a hole unsure by about 0.04 eV, or 8% of a shift of 0.5 eV. In five defects' cells, a cutoff of 600 eV or four k-points moved r²SCAN's shifts by at most 0.01 eV, or 2% of their mean size. Between gases, such shifts were within about 5% of those of PySCF with all electrons, though each metal had only two or three gases. No larger cell was tried, and no second code has repeated a film.", "lab_check": "Against hydroxyls' measured O 1s shifts in eight crystalline hydroxides and oxyhydroxides, r²SCAN's were 14% (0.16 eV) off on average, mostly too small, which passes our bar of 25%. LAK's and HSE06's were 12% off. In amorphous InGaZnO₄, ZnGa₂O₄ and ZnAl₂O₄, seven separations of O 1s from a metal's line, less the same in that metal's own oxide, were 92% (0.23 eV) off in r²SCAN, which misses that bar, though the sources themselves scatter by 0.1 to 0.3 eV. The shifts of metal–metal bonds in GaSe and InSe had the right sign and were 33% too small, but are too few for a test. No shift at a vacancy or a hydride was checked.", "series": "XPS shifts: oxygen vacancies in amorphous In–Ga oxide (In:Ga = 1:5)", "cell": {"name": "cell 2, site 125", "atoms_with_no_defect": "In12 Ga60 O108", "side_Å": 12.98, "film's_density_g/cm³": 5.5}, "charge": "0", "metals_about_the_vacant_site_in_the_perfect_film": "Ga3", "atoms_within_4_Å_of_the_defect_or_described_below,_by_their_numbers_in_this_cell,_xyz_in_Å": "the vacant site: 0.00 0.00 0.00; Ga 35: -0.91 -0.55 1.08; Ga 48: 0.89 1.09 0.73; Ga 57: 1.44 -1.00 -1.27; O 117: 1.97 0.71 -0.95; O 125: -0.14 -1.24 -2.26; O 112: -2.66 -0.33 0.33; O 132: 1.74 -2.23 0.04; O 104: 2.18 0.31 1.89; O 162: -0.94 -2.41 1.52; O 126: -0.55 2.15 2.19; O 96: -0.72 -0.43 3.00; O 109: 1.23 2.90 0.48; Ga 64: -1.63 -2.34 -1.99; O 101: -0.44 1.52 -3.36; Ga 40: -0.43 -0.28 -3.83; Ga 29: -3.67 -0.23 -1.25; In 10: 3.20 -1.61 1.58; O 100: 2.69 -1.50 -2.54; In 7: 0.62 -3.94 0.25", "atoms": [{"line": "O 1s of atom 117", "is": "the most changed O within 4 Å", "neighbours_(and_how_many_O_each_metal_has)": "Ga at 1.82 Å (4 O), Ga at 1.88 Å (4 O), Ga at 2.04 Å (4 O)", "from_the_defect_Å": 2.3, "in_the_perfect_film": "Ga at 1.82 Å (4 O), Ga at 1.87 Å (5 O), Ga at 2.01 Å (5 O)", "moved_from_there_Å": 0.23, "initial-state_shift_in_r²SCAN_eV": 0.12, "of_which_the_change_from_the_perfect_film_eV": 0.53, "shift_with_the_hole_eV": {"r²SCAN": 0.05, "LAK": 0.05, "HSE06": 0.04}}, {"line": "Ga 2p of atom 35", "is": "a metal with a share of the trapped electrons", "neighbours": "O at 1.91, 1.92 and 1.93 Å; nearest metal Ga at 2.46 Å", "from_the_defect_Å": 1.52, "in_the_perfect_film": "O at 1.80, 1.84, 1.86 and 1.87 Å; nearest metal Ga at 2.76 Å", "moved_from_there_Å": 0.33, "s_electrons_gained_in_r²SCAN": 0.1, "initial-state_shift_in_r²SCAN_eV": -0.17, "of_which_the_change_from_the_perfect_film_eV": 0.09, "shift_with_the_hole_eV": {"r²SCAN": -0.6, "LAK": -0.64, "HSE06": -0.65}}, {"line": "Ga 2p of atom 48", "is": "a metal with a share of the trapped electrons", "neighbours": "O at 1.85, 1.90, 2.04 and 2.31 Å; nearest metal Ga at 2.46 Å", "from_the_defect_Å": 1.59, "in_the_perfect_film": "O at 1.82, 1.85, 1.86, 2.01 and 2.18 Å; nearest metal Ga at 2.87 Å", "moved_from_there_Å": 0.28, "s_electrons_gained_in_r²SCAN": 0.08, "initial-state_shift_in_r²SCAN_eV": -0.18, "of_which_the_change_from_the_perfect_film_eV": 0.19, "shift_with_the_hole_eV": {"r²SCAN": -0.59, "LAK": -0.63, "HSE06": -0.64}}], "other_atoms_within_4_Å": {"columns": "the atom (and its neighbours), its distance from the defect in Å, its initial-state shift in r²SCAN, and the change in that from the perfect film, in eV", "rows": ["Ga 57 (4 O, was 5 O) 2.17 0.24 0.44", "O 125 (Ga3) 2.58 1.15 0.39", "O 112 (InGa2) 2.70 -0.19 -0.13", "O 132 (In2Ga) 2.83 0.13 0.26", "O 104 (InGa2) 2.90 -0.21 -0.12", "O 162 (InGa3) 3.00 -0.51 -0.16", "O 126 (Ga3) 3.11 -0.64 -0.42", "O 96 (Ga3) 3.12 -0.60 -0.29", "O 109 (Ga3) 3.18 -0.46 -0.10", "Ga 64 (4 O) 3.47 0.49 0.13", "O 101 (Ga3) 3.71 1.00 -0.01", "Ga 40 (4 O) 3.86 0.56 0.14", "Ga 29 (4 O) 3.88 -0.14 -0.03", "In 10 (6 O) 3.91 -0.32 -0.01", "O 100 (Ga3) 3.99 0.38 0.32", "In 7 (6 O) 4.00 0.19 0.01"]}, "initial-state_shifts_in_r²SCAN_of_the_cell's_107_O": {"mean_change_from_the_perfect_film_of_the_11_within_4_Å_eV": 0.02, "greatest_eV": {"here": 1.15, "at_the_same_sites_in_the_perfect_film": 1.13}, "number_over_+0.8_eV": {"here": 3, "at_the_same_sites_in_the_perfect_film": 2}}, "mean_seconds_for_one_hole_on_16_vCPUs,_with_the_last_two_starting_from_r²SCAN's_orbitals": {"the start in PBEsol": 304, "r²SCAN": 512, "LAK": 574, "HSE06": 3544}, "run_times": ["r²SCAN ground state, with core levels and field gradients, in VASP, 2 runs (179 to 180 atoms): 622 to 737 s each on 16 vCPUs (Intel Xeon).", "single points with a core hole in r²SCAN, then LAK, then HSE06, in VASP, 3 runs (179 atoms): 4,215 to 5,396 s each on 16 vCPUs (AMD EPYC).", "LAK ground state, with core levels and field gradients, in VASP (179 atoms): 1,169 s on 16 vCPUs (AMD EPYC).", "HSE06 ground state, with core levels and field gradients, in VASP (179 atoms): 3,541 s on 16 vCPUs (AMD EPYC)."]}